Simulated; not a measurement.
{"formula": "La3Pd2Si3", "space_group": "Cmcm", "property": "electric field gradients and quadrupole couplings", "method": {"name": "r²SCAN", "program": "our DFT code", "known_error": "In our tests on 74 crystals, 83 quadrupole couplings of various elements lay typically 10% from the measured ones, and within 25% four times in five, though small ones can be far off."}, "notes": ["The gradients are for atoms at rest. Vzz is the tensor's principal value of largest size. A coupling is the size of eQVzz/h, for the isotope's tabulated quadrupole moment Q (Stone, IAEA, INDC(NDS)-0833, 2021). A site's number counts its element's sites in the structure's order.", "The gradient at Pd is what is left of large parts that cancel. In our repeats of gradients over 0.3 × 10²¹ V/m² that passed our other checks, our DFT code's and VASP's sizes differed by over a quarter at 3 of 36 sites of Pd and 12 of 55 of Pt."], "caution": "Some of these results are doubtful; see the notes after them.", "structure": {"cell": {"a": 4.315, "b": 11.105, "c": 15.661}, "sites": [["La", "4c", 0, 0.0793, 0.25], ["La", "8f", 0, 0.3587, 0.0944], ["Pd", "8f", 0, 0.3527, 0.6173], ["Si", "4c", 0, 0.7879, 0.25], ["Si", "8f", 0, 0.0787, 0.0507]], "relaxed_in": "r²SCAN", "starting_structure": "a calculated one from the Alexandria database"}, "values": {"sites": {"La1": {"Vzz_1e21_V_per_m2": -8.66, "asymmetry": 0.56, "Vzz_axis": "along c (towards a neighbouring Si)", "isotope": "139La", "quadrupole_coupling_size_MHz": 43.1, "highest_NQR_line_MHz": 8.94}, "La2": {"Vzz_1e21_V_per_m2": -5.59, "asymmetry": 0.84, "Vzz_axis": "at 40° to its shortest bond (to Si)", "isotope": "139La", "quadrupole_coupling_size_MHz": 27.9, "highest_NQR_line_MHz": 5.52}, "Pd": {"Vzz_1e21_V_per_m2": 18.3, "asymmetry": 0.06, "isotope": "105Pd", "quadrupole_coupling_size_MHz": 292, "highest_NQR_line_MHz": 87.7}, "Si1": {"Vzz_1e21_V_per_m2": -1.53, "asymmetry": 0.42}, "Si2": {"Vzz_1e21_V_per_m2": 0.74, "asymmetry": 0.52}}}, "ground_state": {"method": "r²SCAN", "program": "our DFT code", "energy_above_hull_meV_per_atom": 8, "magnetic_order": "none"}, "notes_on_the_results": {"notes": ["At Pd, Si1 and Si2, a coarser mesh of k-points may change the gradient by up to a quarter, or by 0.04 × 10²¹ V/m² where it is small.", "Where the asymmetry is near 1, Vzz's sign and axis say little."]}, "run_times": {"this_property": ["Our DFT code, r²SCAN single point with electric field gradients, 2 runs (16 atoms): 14 s (288 k-points) and 24 s (576 k-points) on 16 vCPUs (AMD EPYC)."]}}